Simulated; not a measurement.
{"property": "how strain changes a point defect's energies", "host": "fcc Pt", "formula": "Pt", "defect": "Ta on a site of Pt", "symbol": "Ta_Pt", "method": "Plane-wave PAW DFT, in a supercell of 108 sites with 6×6×6 k-points, Methfessel–Paxton smearing of 0.2 eV and the defect's own symmetry, at 0 K and without vibrations, dispersion or spin–orbit coupling. It started on that site and was rattled and relaxed, and no other site was searched. PBEsol relaxed the atoms to 0.005 eV/Å without strain, and to 0.01 at each strain of the series. r²SCAN and RPBE each moved the atoms again, without strain. Each method has its own lattice and elastic constants, and its cutoff's middle is 390 eV in PBEsol, 570 eV in r²SCAN and 390 eV in RPBE. Each relaxed cell was searched for lower electronic states of that symmetry. A strained one starts from the unstrained structure and magnetic order, so another form may come lower under strain. Dipoles come from the stress less the perfect supercell's, averaged over the defect's own symmetry.", "known_error": "On about 4×4×4 k-points the main method (PBEsol, or RPBE in Fe, Co and Ni) missed 63 measured volumes of solutes and vacancies in elemental metals by just over 25% of their mean size on average, with every clear sign right, which narrowly fails a mark that was set beforehand. It was worst in iron and for both vacancies that were checked, whose contractions came out about twice the measured ones. No compound was checked. The series' departures from straight lines depend on the k-mesh, and are unsure.", "definitions": "Strain and stress are positive in tension. The conventional cell's a lies along x and its b in the plane of x and y, and tensors are listed as xx, yy, zz, yz, xz and xy. The elastic dipole is minus the formation energy's slope in the strain, with the atoms' chemical potentials fixed. The relaxation volume is that energy's slope in the pressure, where 1 Å³ is 6.24 meV/GPa. It's the crystal's change of volume at a fixed number of sites. An atom's listed neighbours are only its nearest, and may leave out bonds that are over about a tenth longer. Under biaxial strain the crystal is a film on the named plane with a free face, and under uniaxial stress a bar along the named direction with free sides, both by linear elasticity.", "notes": ["r²SCAN has no value for the defect, since the perfect supercell fell into another electronic state."], "host_crystal": {"space_group": "Fm-3m", "a_b_c_Å": {"PBEsol": [3.918, 3.918, 3.918], "r²SCAN": [3.94, 3.94, 3.94], "RPBE": [3.992, 3.992, 3.992]}, "volume_per_atom_Å3": {"PBEsol": 15.03, "r²SCAN": 15.29, "RPBE": 15.91}, "bulk_modulus_GPa": {"PBEsol": 288, "r²SCAN": 272, "RPBE": 231}, "elastic_constants_in_PBEsol_GPa": {"C11": 359, "C12": 253, "C44": 76}}, "structure_in_PBEsol": {"point_group_within_0.04_Å": "m-3m", "in_words": "One Ta has 12 Pt at 2.74 Å, and lies on a site of Pt, which in the perfect crystal has 12 neighbours at a mean 2.77 Å.", "nearest_atoms_Å": ["Ta 0.00 0.00 0.00", "Pt 1.94 1.94 0.00", "Pt 1.94 0.00 1.94", "Pt 1.94 0.00 -1.94", "Pt -1.94 1.94 0.00", "Pt -1.94 -1.94 0.00", "Pt 0.00 -1.94 -1.94", "Pt -1.94 0.00 1.94", "Pt 0.00 1.94 1.94", "Pt 0.00 -1.94 1.94", "Pt 1.94 -1.94 0.00", "Pt -1.94 0.00 -1.94", "Pt 0.00 1.94 -1.94"]}, "Bader_charges_and_volumes_in_PBEsol": "Ta +1.77 e and 11.3 Å³", "elastic_dipole_eV": {"PBEsol": [2.9, 2.9, 2.9, 0.0, 0.0, 0.0], "RPBE": [2.1, 2.1, 2.1, 0.0, 0.0, 0.0]}, "relaxation_volume_Å3": {"PBEsol": 1.6, "RPBE": 1.5}, "slopes_of_the_formation_energy": {"meV_per_%_of_biaxial_strain": {"(1 1 1)": {"PBEsol": -22, "RPBE": -16}}, "meV_per_%_of_strain_under_uniaxial_stress": {"[1 0 0]": {"PBEsol": -5, "RPBE": -4}}}, "agreement_of_the_methods": "Each of the defect's volumes and slopes has 2 methods. Of the 2 that aren't close to zero, they agree on every sign, and their range is a median 18% of the largest size.", "series_in_PBEsol": {"hydrostatic_pressure": {"volume_change_%": [-1.5, 0.0, 1.5], "pressure_GPa": [4.5, 0.0, -4.13], "defect": {"change_in_formation_energy_meV": [44, 0, -42], "mean_distance_from_Ta_to_its_12_nearest_Pt_Å": [2.728, 2.74, 2.751]}}, "biaxial_strain_on_(1 1 1)": {"strain_%": [-2.0, -1.0, 0.0, 1.0, 2.0], "stress_GPa": [-8.05, -3.65, 0.0, 3.17, 6.1], "volume_change_per_unit_strain": 0.78, "defect": {"change_in_formation_energy_meV": [105, 38, 0, -6, 18], "mean_distance_from_Ta_to_its_12_nearest_Pt_Å": [2.727, 2.733, 2.74, 2.745, 2.752]}}, "uniaxial_stress_along_[1 0 0]": {"strain_%": [-1.0, 0.0, 1.0], "stress_GPa": [-1.44, 0.0, 1.56], "volume_change_per_unit_strain": 0.17, "defect": {"change_in_formation_energy_meV": [6, 0, -4], "mean_distance_from_Ta_to_its_12_nearest_Pt_Å": [2.738, 2.74, 2.741]}}}, "run_times": ["PBEsol relaxation, in the DFT code (108 atoms): 79 s on 32 vCPUs (AMD EPYC 9755).", "PBEsol relaxation and search for lower states of the perfect supercell, in the DFT code (108 atoms): 134 s on 32 vCPUs (AMD EPYC).", "PBEsol relaxation and search for lower states, in the DFT code (108 atoms): 194 s on 32 vCPUs (AMD EPYC).", "PBEsol relaxations and searches for lower states under strain of the perfect supercell, in the DFT code, 3 runs (108 atoms): 250 to 913 s each on 32 vCPUs (AMD EPYC).", "PBEsol relaxations and searches for lower states under strain, in the DFT code, 3 runs (108 atoms): 713 to 1,569 s each on 32 vCPUs (AMD EPYC, AMD EPYC 9755).", "r²SCAN relaxation and search for lower states of the perfect supercell, in the DFT code (108 atoms): 487 s on 32 vCPUs (Intel Xeon).", "r²SCAN relaxation and search for lower states, in the DFT code (108 atoms): 1,439 s on 32 vCPUs (Intel Xeon).", "RPBE relaxation and search for lower states of the perfect supercell, in the DFT code (108 atoms): 155 s on 32 vCPUs (AMD EPYC).", "RPBE relaxation and search for lower states, in the DFT code (108 atoms): 957 s on 32 vCPUs (AMD EPYC 9755)."]}